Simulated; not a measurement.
{"material": "amorphous Zr₇₈Si₂₂", "nominal_atomic_percent": {"Si": 22.0, "Zr": 78.0}, "how_its_cells_were_made": "The learned potential PET-MAD-S 1.6 cooled 6 melts of about 100 atoms (starting temperature 2200 to 2700 K) at 24 to 30 K/ps, with its pressure corrected to DFT's, to 45% of their starting temperature, and then to 300 K in a few ps. VASP, in r²SCAN at one k-point, without spin, then relaxed each glass's atoms and volume at 0 K. So fast a quench leaves more disorder than a real glass has, and the composition may really crystallise or unmix.", "cells": 6, "density": {"method": "The volume that VASP's r²SCAN gave after the learned potential's quench.", "known_error": "Against 31 measured amorphous metals it was 3% high on average, and its root-mean-square error in a change was 9%.", "g_per_cm3": 6.09}, "resistivity": {"method": "Calculated by the Kubo–Greenwood formula, in r²SCAN without spin, by our plane-wave PAW DFT code, at 500 eV on a shifted 3×3×3 mesh. The formula's delta function is broadened to a half-width of 0.1 eV at 1/e of its height. The cells' conductivities are averaged over the axes and then over the cells. The structure is VASP's relaxed one, with no thermal motion, so the temperature enters only by the Fermi function. Spin–orbit coupling, localisation beyond the cell, and a real sample's impurities, voids and surfaces are left out.", "known_error": "It narrowly missed our bar on 93 measured amorphous metals with under 40% of Mn, Fe and Co. It was about 10% low on average, and the root-mean-square error of the logarithm was 26% (32% among films), against 53% for one constant. By a split made afterwards, the 71 that are based on transition metals give 21% against 28%, with 83% of clearly different pairs in the right order, where our bar is 85%. All ten that measure over 300 µΩ cm came out at 0.4 to 0.7 of that. Only one of the 93 held nitrogen, and none was a boride or phosphide of an early transition metal.", "numerical_tests": "In tests on other cells, a 4×4×4 mesh moved seven resistivities by −2 to +7%. In PBEsol, 200 atoms moved three glasses' by about 1%, and raised a better conductor's by 19%. Our own sum on VASP's matrix elements agreed within 3% in three cells, in r²SCAN and PBEsol.", "cautions": ["Some of these results are doubtful; see the notes after them."], "at_300_k_microohm_cm": 179.0, "its_standard_error_over_the_cells": 2.0, "by_cell_microohm_cm": {"1": 177.0, "2": 177.0, "3": 173.0, "4": 181.0, "5": 179.0, "6": 186.0}, "at_other_broadenings_microohm_cm": {"0.05 eV": 181.0, "0.2 eV": 175.0, "0.4 eV": 169.0}, "notes_on_the_results": {"cautions": ["In cells 1 and 5, the program found no broadening at which the conductivity is level at 300 K.", "Among the checked alloys that were calculated at 100 to 200 µΩ cm, one constant did as well as this method (22%), so a small difference from another such alloy may not be real."]}}, "thermal_conductivity": {"method": "The electrons' part is from the same Kubo–Greenwood sums, in r²SCAN without spin, by our plane-wave PAW DFT code. The vibrations' part is by the harmonic theory of Allen and Feldman, in r²SCAN without spin, by our plane-wave PAW DFT code. That relaxed the atoms of cells 1 and 2 again, and found the force constants by perturbation theory, at 500 eV and Γ with the levels smeared by 0.2 eV. They were interpolated to 4×4×4 wavevectors, and the theory's delta function was given a standard deviation of 0.5 to 0.51 meV. The structure is frozen at every temperature. Anharmonicity and the long free paths of sound waves are left out.", "known_error": "It failed our check on 17 totals from laboratories, with a root-mean-square error of the logarithm of 44%, against 42% for a guess from one resistivity for all. Without one paper's three Fe–Sn films, whose values are indirect, those are 27 and 39%. By a split made afterwards, the seven non-magnetic ones, all bulk glasses of Zr or Pd, give 9 and 15%, but are too few to judge by. The electrons' part has the resistivity's error. In five non-magnetic glasses the vibrations' part was 0.4 to 0.8 of what the measured total leaves after the Wiedemann–Franz law. Only room temperature was compared.", "total_at_300_k_w_per_m_k": 4.66, "electrons_part_at_300_k_w_per_m_k": 4.13, "their_lorenz_number_v2_per_k2": 2.46e-08, "vibrations_part_at_300_k_w_per_m_k": 0.53, "total_by_temperature_w_per_m_k": {"100 K": 1.8, "150 K": 2.54, "200 K": 3.26, "250 K": 3.96, "300 K": 4.66, "400 K": 6.07, "500 K": 7.5, "600 K": 8.93}}, "thermopower": {"method": "The same Kubo–Greenwood sums, in r²SCAN without spin, by our plane-wave PAW DFT code.", "known_error": "It isn't converged in the mesh or the broadening, and halving or doubling that flipped its sign in about a third of 270 alloys. In three papers' nine glasses, eight of them based on Ca or Ga, its sign was right, and its root-mean-square error was 4 µV/K, against 6 for guessing zero. It didn't follow their changes with composition.", "at_300_k_microvolt_per_k": 1.6, "its_standard_error_over_the_cells": 1.0, "at_other_broadenings_microvolt_per_k": {"0.05 eV": 4.0, "0.2 eV": 1.5}}, "density_of_states": {"method": "Our sums over the same levels, in r²SCAN without spin, by our plane-wave PAW DFT code, each broadened by exp(−x²/s²) with s = 0.15 eV, and counting both spins.", "known_error": "It wasn't checked against measurements. A measured Sommerfeld coefficient is larger than the bare one, by the electrons' coupling to vibrations and spins.", "at_the_fermi_level_per_ev_and_atom": 0.91, "bare_sommerfeld_coefficient_mj_per_k2_and_mole_of_atoms": 2.2, "by_depth_below_the_fermi_level_per_ev_and_atom": {"0.5 eV": 1.11, "1 eV": 1.14, "1.5 eV": 1.03, "2 eV": 0.83, "2.5 eV": 0.69, "3 eV": 0.58, "3.5 eV": 0.5, "4 eV": 0.47, "4.5 eV": 0.31, "5 eV": 0.0, "5.5 eV": 0.0, "6 eV": 0.0, "6.5 eV": 0.0, "7 eV": 0.05, "7.5 eV": 0.05, "8 eV": 0.46}}, "thermodynamics": {"method": "Our harmonic sums over the modes of cells 1 and 2, in r²SCAN without spin, by our plane-wave PAW DFT code, at constant volume and with no part for electrons or spins.", "known_error": "They weren't checked against measurements. They leave out anharmonicity, expansion, the glass transition and the configurational entropy.", "heat_capacity_j_per_g_k": {"100 K": 0.204, "150 K": 0.255, "200 K": 0.28, "250 K": 0.294, "300 K": 0.302, "400 K": 0.311, "500 K": 0.315, "600 K": 0.317}, "vibrational_entropy_at_300_k_j_per_k_and_mole_of_atoms": 34.2, "zero_point_energy_mev_per_atom": 31.6}, "run_times": ["r²SCAN ground state and Kubo–Greenwood sums in our DFT code, 6 runs (100 atoms): 256 to 315 s each on 16 vCPUs (AMD EPYC).", "r²SCAN relaxation, perturbation theory and Allen–Feldman sums in our DFT code, 2 runs (100 atoms): 2,606 to 3,228 s each on 16 vCPUs (AMD EPYC)."]}